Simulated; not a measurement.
{"formula": "Sb2S3", "space_group": "Pnma", "property": "Raman spectrum", "method": {"name": "harmonic modes at Γ, from force constants by displacements in r²SCAN+rVV10, and Born charges and Raman tensors by perturbation theory in r²SCAN, with Placzek's formula for a powder's areas at 532 nm and 300 K, off resonance", "program": "Our DFT code, with our own scripts for the modes, their symmetries and their areas", "known_error": "In our tests on 40 insulators, half of 110 measured Raman lines were met within 1.4%, and nine in ten within 7%; the line of largest area was the one that is measured strongest in 8 of 10 crystals (whose spectra we took from memory), and no efficiency was set against a measured one."}, "notes": ["Strongest means of largest area. Widths aren't calculated, and a narrow line may stand taller.", "Only a few kinds of bond are examined in naming a mode's motion, so it may also stretch others.", "The values leave out spin–orbit coupling.", "The remaining notes are on the crystal's structure and ground state.", "The gap in r²SCAN+rVV10 is typically 20 to 30% too narrow, by our tests."], "caution": "Some of these results are doubtful; see the notes after them.", "structure": {"cell": {"a": 11.479, "b": 3.842, "c": 11.215}, "sites": [["Sb", "4c", 0.0289, 0.25, 0.1732], ["Sb", "4c", 0.3526, 0.25, 0.965], ["S", "4c", 0.0496, 0.25, 0.6223], ["S", "4c", 0.2045, 0.25, 0.3091], ["S", "4c", 0.376, 0.25, 0.5608]], "relaxed_in": "r²SCAN+rVV10", "starting_structure": "a calculated one from the Materials Project"}, "values": {"lines_allowed_by_symmetry": 30, "strongest_line_cm-1": 285, "strongest_line_percent_of_area": 16, "strongest_line_efficiency_1e-9_per_cm_per_sr": 12000, "total_efficiency_1e-9_per_cm_per_sr": 79000, "lines": [{"frequency_cm-1": 38, "symmetry": "B1g", "area_percent_of_strongest": null, "kinetic_energy_and_motion": "Sb 98%"}, {"frequency_cm-1": 40, "symmetry": "B3g", "area_percent_of_strongest": null, "kinetic_energy_and_motion": "Sb 98%"}, {"frequency_cm-1": 47, "symmetry": "B2g", "area_percent_of_strongest": null, "kinetic_energy_and_motion": "Sb 86%"}, {"frequency_cm-1": 50, "symmetry": "Ag", "area_percent_of_strongest": 69, "kinetic_energy_and_motion": "Sb 87%"}, {"frequency_cm-1": 61, "symmetry": "B3g", "area_percent_of_strongest": 52, "kinetic_energy_and_motion": "Sb 89%"}, {"frequency_cm-1": 62, "symmetry": "B1g", "area_percent_of_strongest": "<1", "kinetic_energy_and_motion": "Sb 90%"}, {"frequency_cm-1": 73, "symmetry": "Ag", "area_percent_of_strongest": 4, "kinetic_energy_and_motion": "Sb 82%, S 18%"}, {"frequency_cm-1": 90, "symmetry": "B2g", "area_percent_of_strongest": 9, "kinetic_energy_and_motion": "Sb 79%, S 21%"}, {"frequency_cm-1": 105, "symmetry": "Ag", "area_percent_of_strongest": 6, "kinetic_energy_and_motion": "Sb 85%, S 15%"}, {"frequency_cm-1": 115, "symmetry": "B2g", "area_percent_of_strongest": 6, "kinetic_energy_and_motion": "Sb 85%, S 15%"}, {"frequency_cm-1": 121, "symmetry": "B2g", "area_percent_of_strongest": 4, "kinetic_energy_and_motion": "Sb 85%, S 15%"}, {"frequency_cm-1": 127, "symmetry": "Ag", "area_percent_of_strongest": 18, "kinetic_energy_and_motion": "Sb 81%, S 19%"}, {"frequency_cm-1": 158, "symmetry": "B2g", "area_percent_of_strongest": 15, "kinetic_energy_and_motion": "S 95%"}, {"frequency_cm-1": 160, "symmetry": "Ag", "area_percent_of_strongest": 14, "kinetic_energy_and_motion": "S 93%"}, {"frequency_cm-1": 189, "symmetry": "B1g", "area_percent_of_strongest": 5, "kinetic_energy_and_motion": "S 100%; stretches Sb–S"}, {"frequency_cm-1": 190, "symmetry": "Ag", "area_percent_of_strongest": 49, "kinetic_energy_and_motion": "S 96%; stretches Sb–S"}, {"frequency_cm-1": 193, "symmetry": "B3g", "area_percent_of_strongest": 5, "kinetic_energy_and_motion": "S 99%; stretches Sb–S"}, {"frequency_cm-1": 193, "symmetry": "B2g", "area_percent_of_strongest": "<1", "kinetic_energy_and_motion": "S 97%; stretches Sb–S"}, {"frequency_cm-1": 202, "symmetry": "B3g", "area_percent_of_strongest": 60, "kinetic_energy_and_motion": "S 95%; stretches Sb–S"}, {"frequency_cm-1": 205, "symmetry": "B1g", "area_percent_of_strongest": 8, "kinetic_energy_and_motion": "S 95%; stretches Sb–S"}, {"frequency_cm-1": 237, "symmetry": "B1g", "area_percent_of_strongest": 29, "kinetic_energy_and_motion": "S 93%; stretches Sb–S"}, {"frequency_cm-1": 238, "symmetry": "B3g", "area_percent_of_strongest": 27, "kinetic_energy_and_motion": "S 93%; stretches Sb–S"}, {"frequency_cm-1": 257, "symmetry": "Ag", "area_percent_of_strongest": 11, "kinetic_energy_and_motion": "S 86%; stretches Sb–S"}, {"frequency_cm-1": 257, "symmetry": "B2g", "area_percent_of_strongest": "<1", "kinetic_energy_and_motion": "S 86%; stretches Sb–S"}, {"frequency_cm-1": 285, "symmetry": "Ag", "area_percent_of_strongest": 100, "kinetic_energy_and_motion": "S 84%, Sb 16%; stretches Sb–S"}, {"frequency_cm-1": 298, "symmetry": "B2g", "area_percent_of_strongest": 1, "kinetic_energy_and_motion": "S 82%, Sb 18%; stretches Sb–S"}, {"frequency_cm-1": 302, "symmetry": "Ag", "area_percent_of_strongest": 79, "kinetic_energy_and_motion": "S 90%; stretches Sb–S"}, {"frequency_cm-1": 312, "symmetry": "B2g", "area_percent_of_strongest": 16, "kinetic_energy_and_motion": "S 89%; stretches Sb–S"}, {"frequency_cm-1": 315, "symmetry": "Ag", "area_percent_of_strongest": 43, "kinetic_energy_and_motion": "S 86%; stretches Sb–S"}, {"frequency_cm-1": 316, "symmetry": "B2g", "area_percent_of_strongest": "<1", "kinetic_energy_and_motion": "S 85%; stretches Sb–S"}], "optical_modes_by_where_symmetry_allows_them": {"Raman": "10Ag + 5B1g + 10B2g + 5B3g", "infrared": "9B1u + 4B2u + 9B3u", "neither Raman nor infrared": "5Au"}, "mean_electronic_permittivity": 11.14}, "measured": ["Measured: electronic permittivity 7.2 (orthorhombic, in the basal plane).", "Measured: electronic permittivity 9.5 (along c, 320 K, infrared reflectance)."], "ground_state": {"method": "r²SCAN+rVV10", "program": "our DFT code", "energy_above_hull_meV_per_atom": 0, "magnetic_order": "none"}, "notes_on_the_results": {"notes": ["Its lines under 50 cm⁻¹ aren't counted among the strongest, in the shares or in the efficiencies. They lie close to the laser's own line, and their areas go nearly as the inverse square of an unsure frequency. As calculated, and in percent of the strongest line above 50 cm⁻¹, those areas are 19 at 38, 73 at 40 and 6 at 47 cm⁻¹.", "This crystal's measured lines, matched by symmetry and order, are as quoted by Liu et al. (arXiv:1402.0954).", "The line at 302 cm⁻¹ is 79% as strong as the strongest, so the calculation's error could make them change places.", "In the vibration at 285 cm⁻¹, with the largest move of an atom taken as 0.1 Å, the first-order changes of length include −0.07 to +0.08 Å for Sb–S (2.46 to 2.84 Å long, and changing most at 2.54).", "With a least direct gap of only 1.60 eV in r²SCAN+rVV10, the Raman strengths are rough, and in our test a gap of 1.2 eV gave ZnO the wrong strongest line. They grow fast as a gap narrows, so any error in the gap shows in them, and a laser of 2.33 eV that is near the real gap, or above it, gives other strengths, by resonance.", "A separate calculation of its harmonic spectrum, by frozen waves, found no imaginary mode at its own wavevectors.", "The remaining notes are on the crystal's structure and ground state.", "The crystal's relaxation began in space group Pmn2_1 with 20 atoms in the primitive cell, and ended within 0.03 Å of the higher symmetry of space group Pnma.", "Only estimates put some other structures of this formula higher, so one may still be lower. They rest partly on a stored DFT result in ABINIT's r²SCAN, shifted by a fit to the scale of our DFT code's r²SCAN+rVV10, and partly on a structure that a learned potential relaxed, and DFT didn't."]}, "run_times": {"this_property": ["Our DFT code, r²SCAN+rVV10 finite-difference Γ-point phonons with their ground state (20 atoms, 32 k-points): 2.0 min on 16 vCPUs (AMD EPYC).", "Our DFT code, r²SCAN DFPT permittivity and Born charges with their ground state (20 atoms, 32 k-points, further k-points of its own for the field's response): 81 s on 16 vCPUs (AMD EPYC).", "Our DFT code, r²SCAN DFPT Raman tensors and χ⁽²⁾ with their ground state (20 atoms, 24 k-points, 160-point k-mesh for the density and further k-points of its own for the field's response): 6.5 min on 16 vCPUs (AMD EPYC).", "Together these used 2.6 vCPU-hours."]}}